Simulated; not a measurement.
{"material": "amorphous Si₀.₉Hf₀.₁O₂ on monolayer MoTe₂", "family": "amorphous insulators on monolayer channels", "design": {"channel": "MoTe2", "host": "Si", "guest": "Hf", "share": 0.1, "nitrogen": 0}, "what": "one periodic stack of amorphous Si₀.₉Hf₀.₁O₂ and monolayer MoTe₂, with two interfaces", "formula": "Hf5Mo12H8O108Si47Te24", "method": "A stack is periodic, with one perfect trigonal prismatic sheet of 12 formula units between the two faces of a film of the insulator. The film was melted and quenched alone by the learned potential PET-MAD, with every mass set to 25 u, and four hydrogens on each face, which extra anions balance (two H₂O in an oxide). Restraints kept it within 21 Å, the anions apart, and each hydrogen on an anion near its face. That potential, with D3's dispersion, laid the sheet on the film and set the stack's height. Then r²SCAN+rVV10 relaxed its atoms for up to about eight steps at Γ, and r²SCAN at one other k-point lined up the sheet and the film's middle by the potentials at their atoms. The insulator's edges are medians over 6 cells of the glass alone, which PET-MAD quenched and r²SCAN relaxed. They are from PBE0 with 1/ε∞ of exact exchange, in one snapshot of PET-MAD's zero-point and 300 K vibrations. The sheet is cut from the 2H crystal, as r²SCAN+rVV10 relaxes that. Its edges are the free sheet's in HSE06, each moved as spin–orbit coupling moves r²SCAN's. The code is our DFT code, but for the crystal, the spin–orbit shifts and the glass's ε∞, which are VASP's.", "check_against_measurements": {"summary": "This method failed its check, against 20 barriers for holes by photoemission on MoS₂ and WS₂ of one or more layers. A change of insulator was 1.31 eV off (root mean square), where 0.5 was allowed and predicting no change gives 1.28. The values were 1.0 eV off, and the worst, one each of TiO₂ and ZnO, 2.5 eV. Three changes of channel on silica were 0.95 eV off, against 0.57. Six conduction edges by internal photoemission were from 0.4 eV too low to 1.4 eV too high. These figures are from before hydrogen was tethered to the anions in the melt. The channel's gap, which the barrier for electrons subtracts, is unchecked, as are the density, the permittivity and the bonds.", "properties": {}}, "caveats": ["The barriers rest on the dipoles of the film's faces, which the potential and the assumed amount of hydrogen set, and the standard errors leave that out. The potential feels no long-range field, and nothing keeps a film unpolarised. So a stack's barriers are for the film's middle, between faces whose own can differ by 2 eV. An insulator that is grown on a sheet may meet it quite differently, and its screening of the sheet's gap isn't included.", "A stack has a gap if r²SCAN gives it over 0.3 eV at its one k-point. The others are averaged in, and the mean is unsound if they are the majority.", "By our own rule, a cell is partly crystallised if its cations' strongest Bragg peak is over half a perfect crystal's. Glassy ones have 0.15 to 0.4 of it, and some lie between.", "The hybrid's gaps of these glasses can miss those of real films by about 2 eV either way. Silica's is 9.9 eV against a measured 8.9 (Afanas'ev and Stesmans, 2000).", "The quick quench leaves defects in some films, such as molecules of water, or silicon with under four anions."], "against_photoemission": "This very pair wasn't compared. In the check's SiO₂ on multilayer MoTe₂, the insulator's conduction edge over the channel's valence edge is 0.28 eV below one group's measured value. This design may miss by another amount.", "this_stack": {"electron_barrier_ev": 2.268, "hole_barrier_ev": 5.491, "r2scan_gap_at_one_k_point_ev": 1.529}, "mean_of_all_stacks": {"electron_barrier_ev": 2.294, "hole_barrier_ev": 5.465, "percent_with_a_gap": 100.0}, "partly_crystallised": false, "strongest_bragg_peak_of_the_cations": 0.173, "closest_pair_across_without_hydrogen": {"atoms": "Te–O", "angstrom": 3.08}, "hydrogens_on_no_anion": 0, "quench_ps": 13.8, "structure_from_learned_potential": {"lattice_angstrom": [[12.271, 0.0, 0.0], [-6.135, 10.627, 0.0], [0.0, 0.0, 28.603]], "sites_fractional": [["Mo", 0.1624, 0.669, 0.0774], ["Te", 0.8289, 0.3345, 0.0138], ["Te", 0.8281, 0.3357, 0.1393], ["Mo", 0.3274, 0.0007, 0.0778], ["Te", 0.9968, 0.6703, 0.0142], ["Te", 0.9948, 0.6673, 0.1402], ["Mo", 0.16, 0.1682, 0.0775], ["Te", 0.8297, 0.8364, 0.0142], ["Te", 0.8259, 0.8345, 0.1401], ["Mo", 0.3275, 0.5021, 0.0762], ["Te", 0.9947, 0.1683, 0.0143], ["Te", 0.9942, 0.1687, 0.1405], ["Mo", 0.4943, 0.835, 0.077], ["Te", 0.1608, 0.5023, 0.014], ["Te", 0.1624, 0.5019, 0.1401], ["Mo", 0.4944, 0.336, 0.0763], ["Te", 0.1592, 0.0003, 0.0161], ["Te", 0.1608, 0.0017, 0.1406], ["Mo", 0.6617, 0.6697, 0.076], ["Te", 0.3266, 0.334, 0.0139], ["Te", 0.3269, 0.3358, 0.1388], ["Mo", 0.8283, 0.0021, 0.0772], ["Te", 0.4944, 0.6691, 0.0135], ["Te", 0.4945, 0.6675, 0.1391], ["Mo", 0.6617, 0.1687, 0.0766], ["Te", 0.3278, 0.8351, 0.0144], ["Te", 0.3287, 0.8346, 0.1407], ["Mo", 0.8301, 0.5027, 0.0759], ["Te", 0.493, 0.1672, 0.0142], ["Te", 0.4952, 0.1696, 0.1392], ["Mo", 0.9936, 0.8341, 0.078], ["Te", 0.6618, 0.5022, 0.0135], ["Te", 0.6644, 0.5043, 0.1376], ["Mo", 0.9954, 0.3354, 0.0771], ["Te", 0.6615, 0.0013, 0.0143], ["Te", 0.6609, 0.0021, 0.1396], ["O", 0.6749, 0.0841, 0.2974], ["Si", 0.1954, 0.0469, 0.7306], ["O", 0.8657, 0.7484, 0.6832], ["O", 0.0851, 0.8787, 0.4107], ["O", 0.3097, 0.9463, 0.8338], ["O", 0.8742, 0.5175, 0.5316], ["O", 0.457, 0.5147, 0.5467], ["O", 0.485, 0.3681, 0.7915], ["Si", 0.5942, 0.8198, 0.3745], ["O", 0.5355, 0.7419, 0.3266], ["Si", 0.6079, 0.8688, 0.6503], ["O", 0.5328, 0.586, 0.2594], ["Si", 0.3022, 0.1564, 0.4929], ["Si", 0.0917, 0.2359, 0.5844], ["O", 0.4695, 0.7503, 0.6395], ["O", 0.5858, 0.9466, 0.3801], ["O", 0.5214, 0.0898, 0.4757], ["Si", 0.139, 0.5379, 0.3599], ["Hf", 0.516, 0.0381, 0.3365], ["Si", 0.8178, 0.1282, 0.312], ["O", 0.7181, 0.0826, 0.7673], ["O", 0.7126, 0.8263, 0.6458], ["O", 0.2135, 0.708, 0.5283], ["Hf", 0.5556, 0.4937, 0.7398], ["O", 0.327, 0.856, 0.4644], ["O", 0.2685, 0.5551, 0.5719], ["O", 0.3379, 0.8321, 0.6896], ["O", 0.1821, 0.7208, 0.2581], ["O", 0.4692, 0.1461, 0.7854], ["Si", 0.5708, 0.7765, 0.4723], ["O", 0.6106, 0.4424, 0.3002], ["O", 0.0901, 0.7616, 0.6976], ["Si", 0.2224, 0.4162, 0.4366], ["Si", 0.2736, 0.49, 0.7202], ["O", 0.9701, 0.9141, 0.3375], ["Si", 0.9307, 0.4562, 0.731], ["Si", 0.6086, 0.9411, 0.758], ["Si", 0.2294, 0.7917, 0.3089], ["O", 0.0315, 0.2871, 0.6236], ["O", 0.5329, 0.2048, 0.3253], ["Si", 0.663, 0.1804, 0.4952], ["O", 0.8906, 0.8322, 0.5952], ["O", 0.1435, 0.4683, 0.3112], ["O", 0.9151, 0.1945, 0.7063], ["O", 0.9291, 0.0599, 0.459], ["Si", 0.1724, 0.5941, 0.7909], ["O", 0.0276, 0.5141, 0.7746], ["O", 0.5061, 0.1163, 0.5984], ["Si", 0.029, 0.8304, 0.3587], ["O", 0.6709, 0.6581, 0.7675], ["O", 0.2216, 0.734, 0.7681], ["O", 0.6694, 0.3095, 0.5104], ["O", 0.2764, 0.4724, 0.4884], ["Si", 0.9179, 0.5424, 0.5848], ["O", 0.3652, 0.3596, 0.2919], ["O", 0.8526, 0.8701, 0.8079], ["O", 0.2378, 0.7145, 0.6172], ["O", 0.5355, 0.7254, 0.4184], ["Si", 0.5698, 0.5579, 0.5088], ["Si", 0.6673, 0.4654, 0.633], ["Hf", 0.8826, 0.5357, 0.3959], ["Si", 0.0262, 0.3153, 0.6781], ["Si", 0.0767, 0.3247, 0.2929], ["O", 0.3947, 0.2502, 0.4543], ["O", 0.2139, 0.6883, 0.3483], ["O", 0.8199, 0.3199, 0.7487], ["O", 0.9937, 0.4775, 0.3708], ["O", 0.646, 0.7141, 0.856], ["Hf", 0.7857, 0.0599, 0.4279], ["Si", 0.0488, 0.1708, 0.4842], ["O", 0.4068, 0.0215, 0.3934], ["O", 0.0351, 0.5143, 0.5848], ["O", 0.8407, 0.1478, 0.3674], ["Si", 0.1813, 0.0603, 0.6248], ["O", 0.6063, 0.9087, 0.7041], ["Si", 0.4475, 0.2082, 0.5916], ["O", 0.6274, 0.4459, 0.6883], ["Si", 0.9442, 0.7047, 0.7156], ["O", 0.7657, 0.1932, 0.458], ["O", 0.2804, 0.0202, 0.4745], ["Si", 0.5581, 0.0278, 0.5773], ["Si", 0.3931, 0.9954, 0.7868], ["O", 0.7648, 0.4972, 0.4496], ["O", 0.33, 0.1582, 0.628], ["Si", 0.5033, 0.4438, 0.2694], ["O", 0.027, 0.6399, 0.4438], ["O", 0.2335, 0.0098, 0.911], ["Si", 0.2229, 0.8088, 0.7222], ["O", 0.8819, 0.5534, 0.7183], ["O", 0.2109, 0.1281, 0.2612], ["O", 0.1665, 0.146, 0.4944], ["Si", 0.3611, 0.8042, 0.5125], ["O", 0.5958, 0.8168, 0.2388], ["O", 0.3045, 0.1866, 0.7428], ["O", 0.2351, 0.3356, 0.5694], ["Si", 0.7003, 0.7699, 0.8045], ["O", 0.1431, 0.8532, 0.3235], ["O", 0.5513, 0.3513, 0.605], ["Si", 0.8349, 0.8971, 0.3258], ["O", 0.2498, 0.528, 0.7723], ["O", 0.437, 0.9092, 0.5521], ["Si", 0.3946, 0.0078, 0.4476], ["Si", 0.7898, 0.7529, 0.6357], ["O", 0.4068, 0.495, 0.7189], ["Si", 0.6028, 0.7277, 0.2796], ["O", 0.7987, 0.4656, 0.6204], ["Si", 0.987, 0.8836, 0.7965], ["O", 0.0976, 0.1206, 0.6094], ["O", 0.3168, 0.3829, 0.4091], ["O", 0.9516, 0.2302, 0.7958], ["O", 0.7512, 0.8796, 0.3743], ["O", 0.1467, 0.0138, 0.679], ["Si", 0.1802, 0.6163, 0.5746], ["O", 0.6671, 0.5189, 0.5292], ["O", 0.0748, 0.0028, 0.7631], ["O", 0.521, 0.494, 0.4585], ["O", 0.4381, 0.7359, 0.4993], ["O", 0.1913, 0.6106, 0.8467], ["O", 0.5029, 0.3805, 0.2189], ["O", 0.9608, 0.7574, 0.7691], ["O", 0.2078, 0.5147, 0.4041], ["O", 0.2708, 0.5923, 0.6856], ["Si", 0.4402, 0.3772, 0.4243], ["O", 0.1414, 0.9363, 0.5941], ["O", 0.9266, 0.2561, 0.2856], ["Hf", 0.1153, 0.8042, 0.4659], ["O", 0.2717, 0.9574, 0.7443], ["O", 0.3803, 0.1931, 0.5415], ["O", 0.2902, 0.1493, 0.8332], ["O", 0.0195, 0.8179, 0.5191], ["O", 0.6922, 0.6076, 0.622], ["O", 0.5161, 0.3712, 0.3809], ["O", 0.0919, 0.2896, 0.449], ["O", 0.3736, 0.9033, 0.3028], ["O", 0.0105, 0.1961, 0.5367], ["O", 0.9861, 0.6903, 0.5984], ["Si", 0.3903, 0.2212, 0.7905], ["O", 0.997, 0.4308, 0.6863], ["Si", 0.31, 0.4695, 0.5426], ["Si", 0.8502, 0.2046, 0.7547], ["Si", 0.333, 0.7207, 0.6564], ["O", 0.7395, 0.3953, 0.3614], ["Si", 0.0085, 0.8201, 0.5745], ["Si", 0.2256, 0.0063, 0.855], ["O", 0.7476, 0.7724, 0.2942], ["O", 0.6713, 0.1107, 0.5422], ["O", 0.9183, 0.686, 0.3597], ["O", 0.078, 0.9138, 0.8422], ["Si", 0.2212, 0.2565, 0.2807], ["O", 0.6207, 0.9804, 0.6169], ["O", 0.6276, 0.8441, 0.7898], ["O", 0.1561, 0.3191, 0.2462], ["O", 0.4763, 0.9341, 0.7744], ["Si", 0.7439, 0.4608, 0.5027], ["O", 0.1601, 0.3542, 0.7035], ["O", 0.1265, 0.243, 0.324], ["O", 0.6599, 0.9243, 0.4702], ["Si", 0.6018, 0.3489, 0.343], ["O", 0.6339, 0.7077, 0.5005], ["O", 0.8484, 0.0162, 0.2969], ["H", 0.6163, 0.8996, 0.2497], ["H", 0.5135, 0.3084, 0.2225], ["H", 0.1554, 0.0511, 0.2775], ["H", 0.1364, 0.6305, 0.2601], ["H", 0.1916, 0.6829, 0.8599], ["H", 0.3141, 0.0623, 0.9254], ["H", 0.9272, 0.2371, 0.8271], ["H", 0.676, 0.6642, 0.871]]}, "structure_after_r2scan": {"lattice_angstrom": [[12.271, 0.0, 0.0], [-6.135, 10.627, 0.0], [0.0, 0.0, 28.603]], "sites_fractional": [["Mo", 0.1044, 0.6735, 0.0713], ["Te", 0.771, 0.3383, 0.0077], ["Te", 0.7704, 0.3395, 0.1342], ["Mo", 0.2696, 0.0036, 0.0711], ["Te", 0.9383, 0.673, 0.0079], ["Te", 0.9366, 0.6715, 0.1341], ["Mo", 0.1042, 0.1745, 0.0715], ["Te", 0.771, 0.8396, 0.0074], ["Te", 0.7703, 0.8387, 0.1343], ["Mo", 0.2715, 0.5052, 0.0708], ["Te", 0.9377, 0.1728, 0.0083], ["Te", 0.9371, 0.1726, 0.1346], ["Mo", 0.4357, 0.8378, 0.0713], ["Te", 0.1035, 0.5056, 0.0087], ["Te", 0.1044, 0.5054, 0.1338], ["Mo", 0.4363, 0.3398, 0.0706], ["Te", 0.1015, 0.0056, 0.0095], ["Te", 0.1027, 0.0051, 0.1339], ["Mo", 0.6045, 0.6754, 0.0704], ["Te", 0.2699, 0.3387, 0.0077], ["Te", 0.2714, 0.3399, 0.1343], ["Mo", 0.7721, 0.0054, 0.0711], ["Te", 0.4365, 0.6728, 0.0078], ["Te", 0.4369, 0.6715, 0.1342], ["Mo", 0.6052, 0.1732, 0.0709], ["Te", 0.2703, 0.838, 0.0082], ["Te", 0.2702, 0.8386, 0.1348], ["Mo", 0.7723, 0.5054, 0.0703], ["Te", 0.4369, 0.1719, 0.0088], ["Te", 0.4369, 0.1723, 0.133], ["Mo", 0.9347, 0.8372, 0.0711], ["Te", 0.6045, 0.507, 0.0081], ["Te", 0.6062, 0.5086, 0.1322], ["Mo", 0.9357, 0.3379, 0.0712], ["Te", 0.6039, 0.0049, 0.0087], ["Te", 0.6044, 0.0055, 0.1337], ["O", 0.6854, 0.0773, 0.2988], ["Si", 0.2096, 0.0439, 0.7317], ["O", 0.88, 0.7506, 0.6835], ["O", 0.1029, 0.8804, 0.4112], ["O", 0.326, 0.9447, 0.8358], ["O", 0.8871, 0.5201, 0.5317], ["O", 0.4698, 0.5116, 0.5453], ["O", 0.5011, 0.3652, 0.7914], ["Si", 0.6082, 0.8226, 0.376], ["O", 0.5484, 0.748, 0.3281], ["Si", 0.6179, 0.8631, 0.6519], ["O", 0.5405, 0.5879, 0.2623], ["Si", 0.322, 0.1608, 0.4931], ["Si", 0.1058, 0.2334, 0.5838], ["O", 0.4804, 0.7445, 0.6396], ["O", 0.6013, 0.9499, 0.3838], ["O", 0.5385, 0.0875, 0.4783], ["Si", 0.1517, 0.5384, 0.3612], ["Hf", 0.529, 0.0361, 0.3377], ["Si", 0.8297, 0.1283, 0.3133], ["O", 0.7263, 0.0814, 0.7641], ["O", 0.7256, 0.8255, 0.6453], ["O", 0.2276, 0.708, 0.529], ["Hf", 0.5682, 0.4939, 0.7415], ["O", 0.3429, 0.857, 0.4658], ["O", 0.2816, 0.5534, 0.5712], ["O", 0.3501, 0.8275, 0.6905], ["O", 0.1913, 0.7127, 0.2617], ["O", 0.4846, 0.1425, 0.7856], ["Si", 0.5868, 0.7778, 0.4738], ["O", 0.6105, 0.4301, 0.2948], ["O", 0.1043, 0.762, 0.6981], ["Si", 0.2361, 0.412, 0.4356], ["Si", 0.2828, 0.4846, 0.7209], ["O", 0.9823, 0.9134, 0.339], ["Si", 0.941, 0.455, 0.7291], ["Si", 0.6208, 0.9364, 0.7596], ["Si", 0.2402, 0.7889, 0.3108], ["O", 0.0448, 0.2858, 0.6224], ["O", 0.5486, 0.2025, 0.3265], ["Si", 0.68, 0.1763, 0.4982], ["O", 0.9076, 0.8352, 0.5956], ["O", 0.1494, 0.4761, 0.3099], ["O", 0.9237, 0.1931, 0.7042], ["O", 0.9456, 0.0567, 0.4579], ["Si", 0.1781, 0.5871, 0.7914], ["O", 0.0343, 0.5109, 0.7736], ["O", 0.5204, 0.1169, 0.5994], ["Si", 0.0425, 0.8299, 0.3595], ["O", 0.679, 0.6588, 0.7693], ["O", 0.2312, 0.7283, 0.7691], ["O", 0.6865, 0.3045, 0.5155], ["O", 0.2902, 0.4715, 0.4874], ["Si", 0.9313, 0.5429, 0.5848], ["O", 0.374, 0.3746, 0.3041], ["O", 0.8691, 0.868, 0.8103], ["O", 0.249, 0.7098, 0.618], ["O", 0.5506, 0.7277, 0.42], ["Si", 0.5834, 0.5565, 0.5074], ["Si", 0.6823, 0.4675, 0.6335], ["Hf", 0.8941, 0.5315, 0.3958], ["Si", 0.0377, 0.3132, 0.6769], ["Si", 0.0837, 0.3282, 0.2962], ["O", 0.4228, 0.2564, 0.4568], ["O", 0.2233, 0.6899, 0.3528], ["O", 0.8272, 0.3188, 0.7453], ["O", 0.0083, 0.4725, 0.3765], ["O", 0.6656, 0.7028, 0.8578], ["Hf", 0.8003, 0.0587, 0.4284], ["Si", 0.064, 0.1692, 0.4832], ["O", 0.4237, 0.0244, 0.3954], ["O", 0.0475, 0.5131, 0.5846], ["O", 0.8505, 0.1494, 0.3689], ["Si", 0.197, 0.0601, 0.6261], ["O", 0.6138, 0.8922, 0.7068], ["Si", 0.462, 0.209, 0.5929], ["O", 0.642, 0.4519, 0.6889], ["Si", 0.9579, 0.7053, 0.7155], ["O", 0.7835, 0.1916, 0.4611], ["O", 0.299, 0.0238, 0.4758], ["Si", 0.5702, 0.0254, 0.5798], ["Si", 0.4076, 0.9919, 0.7888], ["O", 0.7726, 0.4784, 0.4491], ["O", 0.3456, 0.1585, 0.6298], ["Si", 0.4983, 0.4417, 0.2713], ["O", 0.035, 0.6405, 0.4458], ["O", 0.2454, 0.0089, 0.9128], ["Si", 0.2357, 0.8054, 0.7234], ["O", 0.8947, 0.5538, 0.7163], ["O", 0.2342, 0.1352, 0.2843], ["O", 0.1871, 0.1522, 0.4928], ["Si", 0.3758, 0.8042, 0.5138], ["O", 0.6044, 0.8169, 0.2392], ["O", 0.3196, 0.1831, 0.7436], ["O", 0.2484, 0.3348, 0.5689], ["Si", 0.7167, 0.7697, 0.8078], ["O", 0.154, 0.8515, 0.3235], ["O", 0.5659, 0.352, 0.6064], ["Si", 0.8478, 0.8981, 0.3268], ["O", 0.2553, 0.521, 0.7725], ["O", 0.4488, 0.907, 0.5544], ["Si", 0.4122, 0.0095, 0.4494], ["Si", 0.8054, 0.7546, 0.6355], ["O", 0.4167, 0.4904, 0.721], ["Si", 0.6127, 0.7307, 0.2803], ["O", 0.8129, 0.466, 0.6209], ["Si", 0.0026, 0.8804, 0.798], ["O", 0.1141, 0.1211, 0.6103], ["O", 0.3281, 0.3714, 0.4106], ["O", 0.9603, 0.2329, 0.793], ["O", 0.7653, 0.8827, 0.3758], ["O", 0.1613, 0.0122, 0.68], ["Si", 0.1929, 0.614, 0.5746], ["O", 0.6767, 0.5121, 0.5276], ["O", 0.0883, 0.9989, 0.7637], ["O", 0.537, 0.4996, 0.4561], ["O", 0.4537, 0.7367, 0.5011], ["O", 0.1925, 0.5937, 0.8471], ["O", 0.4604, 0.371, 0.2209], ["O", 0.9725, 0.7539, 0.7694], ["O", 0.2278, 0.5121, 0.4021], ["O", 0.2827, 0.5878, 0.6861], ["Si", 0.4586, 0.3771, 0.4237], ["O", 0.1578, 0.9364, 0.5952], ["O", 0.9342, 0.2586, 0.2876], ["Hf", 0.1306, 0.8042, 0.466], ["O", 0.2851, 0.9533, 0.7458], ["O", 0.3932, 0.1942, 0.5432], ["O", 0.3063, 0.1465, 0.8338], ["O", 0.0371, 0.8213, 0.5195], ["O", 0.7096, 0.6095, 0.6208], ["O", 0.5346, 0.373, 0.38], ["O", 0.1033, 0.2895, 0.4493], ["O", 0.3855, 0.8996, 0.3061], ["O", 0.0244, 0.1902, 0.5363], ["O", 0.0005, 0.6908, 0.5986], ["Si", 0.406, 0.2178, 0.7913], ["O", 0.0107, 0.4304, 0.6852], ["Si", 0.3231, 0.468, 0.5414], ["Si", 0.8578, 0.204, 0.7522], ["Si", 0.3445, 0.7161, 0.6571], ["O", 0.7568, 0.4058, 0.3555], ["Si", 0.0249, 0.8218, 0.5748], ["Si", 0.2419, 0.0047, 0.8573], ["O", 0.7577, 0.7749, 0.2954], ["O", 0.6857, 0.1039, 0.545], ["O", 0.9319, 0.6859, 0.3621], ["O", 0.0955, 0.9099, 0.8425], ["Si", 0.2321, 0.2631, 0.2942], ["O", 0.628, 0.978, 0.6212], ["O", 0.6488, 0.8499, 0.7939], ["O", 0.1652, 0.31, 0.2539], ["O", 0.4878, 0.9277, 0.7758], ["Si", 0.7557, 0.4535, 0.5032], ["O", 0.1705, 0.3495, 0.7028], ["O", 0.1323, 0.2585, 0.3344], ["O", 0.6765, 0.9254, 0.4726], ["Si", 0.6149, 0.3497, 0.3395], ["O", 0.6491, 0.7074, 0.5016], ["O", 0.8672, 0.0209, 0.2991], ["H", 0.6287, 0.9024, 0.2478], ["H", 0.4521, 0.2886, 0.2202], ["H", 0.1609, 0.0552, 0.2912], ["H", 0.1788, 0.6287, 0.2618], ["H", 0.1692, 0.6433, 0.866], ["H", 0.3188, 0.0688, 0.9303], ["H", 0.9431, 0.2466, 0.8245], ["H", 0.706, 0.7434, 0.8866]]}, "definitions": "The barrier for holes is the channel's valence edge less the insulator's, and that for electrons is the insulator's conduction edge less the channel's. By our own rule, the glass's valence edge passes over one filled level for every 20 anions, which in oxides usually puts it 0.2 to 0.7 eV under the highest, and with nitrogen can put it further. Its conduction edge passes over up to as many empty levels that are spread over fewer than ten atoms.", "run_times": ["r²SCAN and HSE06 on the channel in our DFT code, 2 runs (3 to 12 atoms): 17 to 235 s each on 16 vCPUs (AMD EPYC, Intel Xeon).", "melt, quench and vibrations of the glass with PET-MAD, 6 runs (114 atoms): 2,569 to 2,647 s each on 4 vCPUs (AMD EPYC).", "r²SCAN relaxation of the glass in our DFT code, 6 runs (114 atoms): 123 to 323 s each on 16 vCPUs (AMD EPYC, Intel Xeon).", "levels of the glass in our DFT code, once with HSE06 and twice with dielectric-dependent PBE0, 6 runs (114 atoms): 223 to 369 s each on 16 vCPUs (AMD EPYC, Intel Xeon).", "melt and quench of the film with PET-MAD, 16 runs (168 atoms): 1,228 to 3,355 s each on 4 vCPUs (AMD EPYC, Intel Xeon).", "relaxation of the sheet on the film with PET-MAD and D3, 16 runs (204 atoms): 530 to 1,029 s each on 4 vCPUs (AMD EPYC, Intel Xeon).", "r²SCAN+rVV10 relaxation of the stack in our DFT code, 16 runs (204 atoms): 97 to 325 s each on 16 vCPUs (AMD EPYC, Intel Xeon)."]}